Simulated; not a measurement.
{"material": "amorphous SiO₂/largely crystalline HfO₂ with an oxide layer of Dy, at 3.6×10¹⁴ cations/cm²", "family": "thinner and thicker dipole layers between amorphous silica and largely crystalline hafnia", "design": {"dopant": "Dy", "codopant": null, "share": 50, "cations": 4}, "added_cations_1e14_per_cm2": {"Dy": 3.63}, "method": "Learned potentials made this structure. NEP89 quenched the two films, and PET-MAD relaxed them, and then, with every mass set to 25 u, melted the middle of the stack at 5000 K, held it at 3200 K for 4.5 ps, cooled it to 1400 K in 9 ps and then to 100 K, and relaxed it. r²SCAN in our DFT code at 500 eV (PAW, Γ point, dipole correction) then relaxed it for up to 12 steps, towards 0.12 eV/Å. Atoms tagged 0 stayed where the potentials put them, and those tagged 2 moved as one body. The undoped stacks' and crystalline oxides' values were calculated beforehand in our DFT code, with the same PAW files. A threshold shift is the vacuum step of a blank, which is the same stack with a layer of HfO₂, less this stack's. The learned potential is poor for open 4f shells, so it melted Y in place of Dy, and only the DFT relaxation tells the two apart. There Dy is trivalent, with its 4f electrons held in the core, so their levels are left out of the gap. The blank's layer has as many cations as this one. What HSE06 adds to the blank is taken from a blank with eight. No cell was tested for whether bonds still join the silica to the hafnia.", "check_against_measurements": "At this dose the method failed its check. With La, Al and Y, mean shifts from the blank were 0.165 V off, where predicting no shift gives 0.166, though the three came out in the measured order. From the stack with no layer, which wasn't the check's zero, they were 0.05 V off. The measured values were interpolated or scaled from other doses, and the other elements and quantities are unchecked at this one. Measured with Dy alone, in other stacks: about −0.25 V from a 1 nm cap, of which an unknown share reached the interface (Van Elshocht et al., Journal of Vacuum Science and Technology B 27, 209, 2009).", "limits": "There is no silicon channel, gate metal or fixed charge, and the layer was put at the interface by hand. The potentials have no explicit long-range electrostatics. PET-MAD's energies favour large dipoles more than r²SCAN's do, so it probably exaggerates differences between layers. The slab's free faces can set its gap. The melt's height is fixed by an assumed volume for each oxide, which the added thickness mostly repeats.", "note": "This is one small glass. Its step scatters from glass to glass by 0.6 to 1.2 V, depending on the layer, so only the mean of many is a prediction. A state's shares are as our DFT code divides it among the atoms, and another division would give other shares.", "caution": "Some of these results are doubtful; see the notes after them.", "zero_of_the_shifts": "The blank only adds HfO₂ to HfO₂, which should shift nothing, yet its vacuum step lies 0.21 ± 0.05 V from that of the stack with no layer, for an unknown cause. So the zero of these shifts is unsure by about that much, and those from the blank were mostly more negative than the measured ones. This layer's mean shift is negative from the blank and positive from the stack with no layer, so the calculation doesn't show which way it moves a threshold.", "threshold_shift_of_all_cells_V": {"mean": -0.096, "standard_error": 0.072, "cells": 127, "mean_from_the_stack_with_no_layer": 0.116}, "r2SCAN": {"vacuum_step_hafnia_less_silica_eV": -2.467, "slab_gap_eV": 1.991, "highest_filled_state_shares": {"O": 0.93, "Si": 0.07, "Hf": 0.0, "Dy": 0.0}, "lowest_empty_state_shares": {"O": 0.46, "Si": 0.0, "Hf": 0.54, "Dy": 0.0}, "threshold_shift_V": 0.869, "largest_force_left_eV_per_angstrom": 0.189, "dopants": {"Dy": {"effective_coordination_number": 4.83, "oxygen_bond_angstrom": 2.232, "share_of_its_oxygens_on_Si": 0.4, "share_of_its_oxygens_on_Hf": 0.6}}, "Si_O_Si_bridges": 43, "oxygens_on_one_Si": 10, "O_O_bonds": 0}, "structure_from_the_learned_potentials": {"cell_angstrom": [10.5, 10.5, 28.0], "elements": "O O Si O O Si O Si Si O O O Si O O O O O O O O O O Si O O O O O Si Si O Si Si O O O O Si O O O O Si Si O Si Si Si O O Si Si O Si O O O Si O O O Si O Si O O Si O O O Si O O Hf O O O Hf O Hf O O O O O O Hf O O Hf O O O O O Hf O Hf O Hf O Hf O Hf Hf O Hf Hf Hf O Hf O O Hf O O Hf O Hf O Hf O O O O O O O O Hf Hf O Hf O O O O Hf O Hf O O O Dy Dy O Dy O O O Dy O O", "tags": "1011100100000111101111000110011001011110001000101000001011010010000110101212212112111221121111211222112222122221212121221122122111121112222112121111111111", "positions_angstrom": [[3.917, 2.181, 12.297], [4.267, 9.809, 8.806], [2.526, 1.828, 13.145], [10.048, 4.799, 12.642], [9.322, 1.224, 13.468], [1.011, 0.326, 6.759], [6.202, 9.382, 6.886], [4.484, 1.214, 11.101], [4.406, 6.244, 7.228], [1.91, 1.123, 5.657], [3.037, 5.492, 7.618], [6.726, 3.792, 5.198], [10.164, 8.204, 6.646], [1.227, 6.583, 9.905], [7.705, 3.43, 13.969], [1.961, 0.352, 12.675], [7.988, 2.543, 11.683], [7.624, 4.59, 7.616], [2.254, 9.376, 10.525], [7.886, 7.278, 18.437], [1.356, 2.872, 12.872], [3.264, 1.248, 9.983], [8.337, 10.475, 7.876], [10.288, 6.881, 9.188], [7.386, 8.302, 8.925], [2.096, 4.163, 9.432], [7.945, 9.003, 11.536], [5.408, 3.419, 7.48], [9.9, 5.67, 8.182], [2.872, 9.675, 12.018], [4.087, 7.782, 13.978], [10.489, 1.35, 7.464], [3.357, 1.663, 6.184], [2.314, 5.469, 10.437], [8.288, 2.269, 6.544], [2.039, 5.164, 11.984], [3.898, 5.971, 10.55], [6.548, 6.7, 10.951], [7.697, 7.896, 10.488], [9.252, 4.658, 5.694], [2.946, 2.609, 7.465], [0.332, 9.541, 6.033], [4.397, 10.21, 11.753], [2.288, 4.052, 7.793], [7.985, 3.82, 6.226], [8.599, 2.178, 9.18], [7.32, 2.34, 10.245], [4.647, 9.438, 7.265], [2.827, 10.319, 9.318], [0.233, 6.815, 6.011], [1.908, 10.267, 7.983], [6.268, 4.406, 8.469], [8.918, 1.454, 7.783], [4.84, 5.424, 5.862], [1.035, 4.454, 13.051], [10.433, 8.205, 8.26], [2.893, 8.474, 13.086], [6.722, 3.84, 9.888], [7.622, 9.087, 7.539], [9.062, 6.864, 10.297], [4.16, 0.255, 6.412], [5.475, 5.844, 8.436], [7.933, 1.986, 13.285], [4.175, 7.852, 7.018], [10.364, 5.351, 6.649], [8.543, 8.26, 6.487], [1.026, 4.237, 6.792], [5.175, 5.988, 11.592], [4.734, 6.668, 13.003], [4.233, 2.712, 5.268], [5.956, 1.457, 10.411], [5.255, 3.833, 5.883], [4.532, 0.25, 16.17], [6.686, 0.843, 22.742], [9.248, 1.41, 17.397], [6.689, 4.342, 22.752], [1.434, 0.841, 22.742], [9.413, 6.595, 16.087], [2.73, 9.583, 22.373], [2.676, 0.763, 18.028], [5.928, 6.15, 18.358], [9.456, 2.591, 20.983], [8.193, 0.745, 15.887], [0.192, 0.95, 19.153], [2.806, 3.578, 17.521], [9.127, 7.843, 22.794], [6.734, 6.089, 20.79], [6.584, 2.481, 18.591], [7.958, 0.563, 18.731], [6.73, 9.593, 20.785], [2.704, 5.319, 15.977], [0.359, 2.472, 16.961], [5.439, 8.068, 19.161], [6.3, 9.33, 17.149], [6.735, 2.599, 20.788], [7.948, 8.966, 14.801], [2.353, 6.753, 18.887], [1.482, 6.087, 20.79], [2.732, 2.587, 22.376], [6.686, 7.844, 22.743], [7.297, 9.164, 18.825], [6.385, 5.914, 16.447], [7.982, 9.589, 22.368], [4.202, 9.585, 20.983], [0.068, 0.841, 21.268], [7.983, 2.589, 22.372], [5.679, 2.49, 16.857], [7.983, 6.09, 22.375], [2.731, 6.084, 22.378], [0.068, 7.84, 21.269], [3.876, 7.837, 22.8], [6.376, 10.289, 15.155], [3.88, 4.335, 22.802], [4.053, 3.997, 15.304], [5.316, 7.837, 21.272], [0.003, 10.055, 16.85], [4.205, 6.087, 20.989], [3.767, 2.22, 16.333], [1.434, 7.836, 22.745], [0.071, 4.34, 21.273], [5.748, 4.308, 19.141], [1.126, 9.798, 18.429], [9.127, 0.837, 22.793], [9.454, 9.591, 20.977], [2.832, 8.624, 18.311], [3.875, 0.832, 22.796], [1.485, 2.597, 20.789], [3.456, 6.985, 15.233], [0.295, 4.315, 19.19], [5.353, 0.721, 19.138], [7.72, 7.096, 15.418], [5.322, 4.339, 21.276], [3.956, 6.088, 17.954], [1.372, 2.722, 18.573], [8.29, 3.115, 17.927], [4.207, 2.589, 20.989], [1.481, 9.588, 20.786], [9.13, 4.338, 22.796], [5.316, 0.837, 21.27], [0.39, 7.86, 19.102], [4.397, 9.926, 17.953], [1.438, 4.34, 22.751], [2.811, 1.692, 14.712], [9.455, 6.09, 20.986], [8.098, 4.998, 12.039], [9.736, 10.131, 14.67], [7.454, 6.104, 13.817], [9.727, 5.996, 18.062], [1.45, 4.918, 14.561], [5.266, 8.761, 14.458], [6.626, 1.059, 13.64], [5.946, 4.539, 14.415], [1.376, 6.06, 17.4], [5.758, 4.598, 12.186]]}, "structure_after_r2SCAN": {"cell_angstrom": [10.5, 10.5, 28.0], "elements": "O O Si O O Si O Si Si O O O Si O O O O O O O O O O Si O O O O O Si Si O Si Si O O O O Si O O O O Si Si O Si Si Si O O Si Si O Si O O O Si O O O Si O Si O O Si O O O Si O O Hf O O O Hf O Hf O O O O O O Hf O O Hf O O O O O Hf O Hf O Hf O Hf O Hf Hf O Hf Hf Hf O Hf O O Hf O O Hf O Hf O Hf O O O O O O O O Hf Hf O Hf O O O O Hf O Hf O O O Dy Dy O Dy O O O Dy O O", "tags": "1011100100000111101111000110011001011110001000101000001011010010000110101212212112111221121111211222112222122221212121221122122111121112222112121111111111", "positions_angstrom": [[3.803, 2.41, 12.176], [4.267, 9.809, 8.806], [2.428, 2.07, 13.044], [10.029, 5.097, 12.489], [9.377, 1.408, 13.348], [1.011, 0.326, 6.759], [6.202, 9.382, 6.886], [4.452, 1.38, 11.076], [4.406, 6.244, 7.228], [1.91, 1.123, 5.657], [3.037, 5.492, 7.618], [6.726, 3.792, 5.198], [10.164, 8.204, 6.646], [1.253, 6.607, 9.85], [7.902, 3.681, 13.926], [1.853, 0.594, 12.579], [8.04, 2.742, 11.629], [7.624, 4.59, 7.616], [2.297, 9.458, 10.586], [7.97, 7.805, 18.353], [1.235, 3.099, 12.835], [3.285, 1.298, 9.916], [8.337, 10.475, 7.876], [10.288, 6.881, 9.188], [7.386, 8.302, 8.925], [2.086, 4.162, 9.432], [7.874, 8.989, 11.558], [5.408, 3.419, 7.48], [9.9, 5.67, 8.182], [2.838, 9.898, 12.07], [4.23, 8.06, 13.839], [10.489, 1.35, 7.464], [3.357, 1.663, 6.184], [2.342, 5.501, 10.381], [8.288, 2.269, 6.544], [2.088, 5.312, 11.953], [3.933, 5.93, 10.455], [6.591, 6.661, 10.833], [7.704, 7.911, 10.472], [9.252, 4.658, 5.694], [2.946, 2.609, 7.465], [0.332, 9.541, 6.033], [4.368, 10.437, 11.845], [2.288, 4.052, 7.793], [7.985, 3.82, 6.226], [8.599, 2.178, 9.18], [7.335, 2.411, 10.235], [4.647, 9.438, 7.265], [2.838, 10.344, 9.313], [0.233, 6.815, 6.011], [1.908, 10.267, 7.983], [6.268, 4.406, 8.469], [8.918, 1.454, 7.783], [4.84, 5.424, 5.862], [0.974, 4.701, 12.956], [10.433, 8.205, 8.26], [2.898, 8.883, 13.325], [6.704, 3.902, 9.912], [7.622, 9.087, 7.539], [9.082, 6.906, 10.296], [4.16, 0.255, 6.412], [5.475, 5.844, 8.436], [8.028, 2.239, 13.22], [4.175, 7.852, 7.018], [10.364, 5.351, 6.649], [8.543, 8.26, 6.487], [1.026, 4.237, 6.792], [5.16, 6.139, 11.528], [4.715, 7.314, 12.522], [4.233, 2.712, 5.268], [5.959, 1.558, 10.44], [5.255, 3.833, 5.883], [4.642, 0.662, 15.983], [6.739, 1.401, 22.53], [9.306, 1.894, 17.15], [6.742, 4.901, 22.54], [1.488, 1.399, 22.53], [9.32, 7.26, 15.843], [2.784, 10.142, 22.161], [2.765, 1.234, 17.812], [6.0, 6.675, 18.223], [9.509, 3.149, 20.77], [8.244, 1.098, 15.716], [0.259, 1.492, 18.944], [2.881, 4.028, 17.334], [9.181, 8.401, 22.582], [6.787, 6.648, 20.578], [6.636, 3.006, 18.344], [8.029, 1.112, 18.533], [6.784, 10.151, 20.572], [2.704, 5.58, 15.749], [0.406, 2.998, 16.748], [5.506, 8.646, 18.965], [6.411, 9.788, 16.977], [6.788, 3.158, 20.576], [8.009, 9.396, 14.5], [2.374, 7.229, 18.628], [1.536, 6.645, 20.578], [2.786, 3.145, 22.164], [6.74, 8.402, 22.531], [7.404, 9.702, 18.647], [6.493, 6.306, 16.369], [8.035, 10.148, 22.156], [4.256, 10.144, 20.77], [0.122, 1.399, 21.056], [8.036, 3.147, 22.16], [5.726, 3.034, 16.584], [8.036, 6.648, 22.163], [2.785, 6.643, 22.165], [0.121, 8.398, 21.057], [3.929, 8.395, 22.588], [6.472, 10.645, 14.989], [3.934, 4.894, 22.59], [4.0, 4.225, 15.016], [5.37, 8.396, 21.06], [0.071, 10.537, 16.693], [4.258, 6.646, 20.777], [3.75, 2.554, 16.14], [1.488, 8.395, 22.533], [0.125, 4.898, 21.06], [5.823, 4.82, 18.945], [1.219, 10.323, 18.252], [9.18, 1.396, 22.581], [9.507, 10.149, 20.765], [2.888, 9.105, 18.084], [3.928, 1.39, 22.583], [1.538, 3.155, 20.577], [3.718, 7.058, 14.988], [0.357, 4.896, 18.965], [5.413, 1.258, 18.911], [7.572, 7.558, 15.109], [5.375, 4.898, 21.064], [4.037, 6.593, 17.852], [1.379, 3.279, 18.367], [8.324, 3.61, 17.635], [4.261, 3.148, 20.777], [1.534, 10.146, 20.574], [9.184, 4.896, 22.584], [5.37, 1.396, 21.058], [0.437, 8.396, 18.884], [4.491, 10.37, 17.786], [1.491, 4.898, 22.538], [2.711, 1.908, 14.618], [9.508, 6.648, 20.774], [8.033, 5.146, 11.973], [9.88, 10.347, 14.539], [7.398, 6.299, 13.735], [9.772, 6.586, 17.753], [1.339, 5.21, 14.465], [5.474, 8.881, 14.488], [6.626, 1.445, 13.522], [6.116, 4.648, 14.622], [1.432, 6.584, 17.105], [5.658, 4.863, 12.392]]}, "notes_on_the_results": {"known_limit": "Where our DFT code holds a lanthanide's 4f shell in the core, it uses pslibrary's PAW files with an added f projector. That projector was set by agreement with VASP, so a repeat in VASP isn't wholly independent. "}, "run_times": ["melt and quench of 2 cells with the learned potential PET-MAD, 64 runs (154 atoms): 2,453 to 8,651 s each on 4 vCPUs (AMD EPYC, Intel Xeon).", "r²SCAN relaxation in our DFT code, 128 runs (154 atoms): 119 to 1,497 s each on 16 vCPUs (AMD EPYC, Intel Xeon).", "HSE06 single point in our DFT code, 4 runs (154 atoms): 420 to 805 s each on 16 vCPUs (AMD EPYC, Intel Xeon)."]}